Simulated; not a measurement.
{"formula": "CdO", "space_group": "Fm-3m", "property": "the optical frequencies, with the atoms that move in each", "method": {"name": "lattice dynamics at Γ, starting from the crystal as relaxed in rev-vdW-DF2", "program": "VASP 6.6.1", "run_in": "rev-vdW-DF2", "as_run": ["VASP calculated the vibrations at Γ from displacements in rev-vdW-DF2, for the relaxed crystal."], "in_general": "The harmonic frequencies at the zone centre of the primitive cell are calculated in the ground state's own method and magnetic order, for a metal or an insulator. They leave out the longitudinal shift, anharmonicity and the rest of the zone, so they can't show that a crystal is stable. Against 15 or more crystals' measurements, r²SCAN's and HSE06's highest frequency was typically 2 or 3% off, more if soft. Our DFT code gives the force constants, or VASP the forces on displaced atoms, from which our own scripts take them. The scripts impose the crystal's symmetry and the acoustic sum rule, and find the modes."}, "notes": ["VASP calculated the vibrations at Γ from displacements in rev-vdW-DF2, for the relaxed crystal."], "values": {"lowest_optical_vibration_at_Γ_in_cm⁻¹": 250, "highest_vibration_at_Γ_without_the_longitudinal_shift_in_cm⁻¹": 250}, "structure": {"cell": {"a": 4.725}, "sites": [["Cd", "4a", 0, 0, 0], ["O", "4b", 0.5, 0.5, 0.5]], "relaxed_in": "rev-vdW-DF2", "starting_structure": "a measured one from the Crystallography Open Database"}, "notes_on_the_results": {"notes": ["Optical vibrations at Γ in cm⁻¹: 250 (×3). Its kinetic energy is 88% O and 12% Cd.", "Each element's frequency in cm⁻¹, if one of its atoms moved in every primitive cell, all in step, with the other atoms held, as a root mean square over sites and directions: Cd 88 and O 234. That leaves out the forces between an atom and its own copies, the nearest 3.3 Å away, so an atom that moved alone could be far faster. The root mean square of all the frequencies at Γ, with the three acoustic ones as zero, is 177 cm⁻¹."]}, "run_times": {"this_calculation": ["VASP, rev-vdW-DF2 forces in one displaced cell for Γ phonons, 2 runs (2 atoms, 20×20×20 k-mesh): 51 to 78 s each on 16 vCPUs (AMD EPYC)."]}}